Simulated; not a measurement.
{"formula": "Sc8GaAl2", "space_group": "Immm", "property": "Bader charges", "method": {"name": "r²SCAN, with Bader's analysis of the density", "program": "our DFT code", "known_error": "In our tests on over 100 crystals, our DFT code's and VASP's mean charges of an element differed by 0.01 e in the median, and by about 0.3 e at most, in perchlorates, where our DFT code's match a calculation with all the electrons."}, "notes": ["Sites are numbered by element in the order of the structure's list, and are given only where an element's atoms differ by 0.05 e or more.", "A Bader charge is not an oxidation state: in a salt it's usually smaller, and in an alloy it also counts how the atoms share the space.", "Our own script averages the atoms' charges, and gives any maximum of the density on a bond between two like atoms of a non-metal or metalloid to those atoms.", "Electrons between the atoms, as in an electride, count as an atom's unless the density has a maximum there.", "The remaining notes are on the crystal's structure and ground state.", "r²SCAN can give a metal moments that are too large, or that the real one lacks, and can choose the wrong order."], "structure": {"cell": {"a": 4.685, "b": 7.43, "c": 13.853}, "sites": [["Sc", "4g", 0, 0.2987, 0], ["Sc", "4i", 0, 0, 0.1498], ["Sc", "8l", 0, 0.2187, 0.347], ["Ga", "2b", 0, 0.5, 0.5], ["Al", "4j", 0.5, 0, 0.3075]], "relaxed_in": "r²SCAN", "starting_structure": "a calculated one from the Alexandria database"}, "values": {"mean_charges_e": {"Sc": 0.99, "Ga": -2.54, "Al": -2.7}, "charges_of_unlike_sites_e": {"Sc1": 0.79, "Sc2": 0.92, "Sc3": 1.13}, "mean_basin_volumes_Å3": {"Sc": 16.0, "Ga": 36.5, "Al": 38.2}}, "ground_state": {"method": "r²SCAN", "program": "our DFT code", "energy_above_hull_meV_per_atom": 95, "magnetic_order": "antiferromagnetic"}, "run_times": {"this_property": ["Our DFT code, r²SCAN single point with Bader charges (22 atoms, 216 k-points, spin-polarised): 2.1 min on 16 vCPUs (Intel Xeon)."]}}